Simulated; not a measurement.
{"formula": "Sr3Cu2Si2", "space_group": "C2/m", "property": "plasma frequency and Fermi velocity", "method": {"name": "r²SCAN", "program": "The DFT code and BoltzTraP2 26.3.1", "known_error": "In our tests on 28 metals, its plasma frequencies missed the measured ones by 13% in the median and were mostly too high, most of all in the magnets Fe and FeSn, at 1.7 and 2.6 times the measured."}, "notes": ["BoltzTraP2 interpolated the bands from 826 irreducible k-points. The sums over the Fermi surface are at 300 K, without spin–orbit coupling. The plasma frequency is Drude's, unscreened. All electrons are taken to have one mean free path λ, which isn't calculated. Correlations that make electrons heavier are left out."], "structure": {"cell": {"a": 11.25, "b": 4.596, "c": 7.524, "beta": 112.31}, "sites": [["Sr", "2a", 0, 0, 0], ["Sr", "4i", 0.1827, 0, 0.6424], ["Cu", "4i", 0.3135, 0, 0.0804], ["Si", "4i", 0.4835, 0, 0.6506]], "relaxed_in": "r²SCAN", "starting_structure": "a calculated one from the Alexandria database"}, "values": {"plasma_frequency_eV": 2.65, "rms_fermi_velocity_1e5_m_per_s": 3.58, "resistivity_times_mean_free_path_1e-16_ohm_m2": 27.3, "lowest_plasma_frequency_eV": 1.64, "highest_plasma_frequency_eV": 3.34, "resistivity_times_mean_free_path_along_best_axis_1e-16_ohm_m2": 18.0, "resistivity_times_mean_free_path_along_worst_axis_1e-16_ohm_m2": 61.9}, "ground_state": {"method": "r²SCAN", "program": "dft", "energy_above_hull_meV_per_atom": 105, "magnetic_order": "none"}, "notes_on_the_results": {"notes": ["The plasma frequency is 3.34 eV along b, 2.69 at 12° from the normal to the ab plane and 1.64 at 12° from a, with a root mean square of 2.65. On their own k-mesh, these sums have 0.54 states per eV and atom at the Fermi level.", "The resistivity times λ is 18.0 × 10⁻¹⁶ Ω m² along b, 26.1 at 7° from the normal to the ab plane and 61.9 at 7° from a, with a harmonic mean of 27.3."]}, "run_times": {"this_property": ["r²SCAN single point with band energies, 5 runs (7 atoms, 288 k-points): from 9 s (bands at 826 k-points) to 29 s (bands at 320 k-points) on 16 vCPUs, summing to 79 s.", "BoltzTraP2, band interpolation and Boltzmann transport, 3 runs (7 atoms): from 2 s (3 bands, 128 irreducible k-points) to 4 s (4 bands, 826 irreducible k-points) on 4 vCPUs (AMD EPYC), summing to 8 s.", "Together these used 22 vCPU-minutes."]}}